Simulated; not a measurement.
{"formula": "Cu2HgSnS4", "space_group": "I-42m", "property": "pair of antisites", "of": {"defect": "Cu and Hg on each other's sites", "charge": 0}, "method": {"name": "r²SCAN supercell, relaxed in a fixed cell", "program": "dft", "known_error": "It wasn't checked against measurement; in seven tests a larger cell changed it by up to 0.34 eV, and may change it by more where the two atoms aren't neighbours or leave their sites."}, "notes": ["Two nearby atoms of unlike elements, from among Cu, Hg and Sn, were exchanged in a supercell of 48 atoms that repeats every 10.4 Å, and all atoms were relaxed in the fixed cell.", "The values leave out spin–orbit coupling.", "The remaining notes are on the crystal's structure and ground state.", "r²SCAN puts Cu's and Ag's filled d levels too high, so such a compound's gap is typically 0.6 to 1.1 eV too narrow, and can close."], "structure": {"cell": {"a": 5.587, "c": 10.934}, "sites": [["Cu", "4d", 0, 0.5, 0.25], ["Hg", "2a", 0, 0, 0], ["Sn", "2b", 0, 0, 0.5], ["S", "8i", 0.2399, 0.2399, 0.3588]], "relaxed_in": "r²SCAN", "starting_structure": "a calculated one from the Materials Project"}, "values": {"energy_to_exchange_two_nearby_atoms_eV": 0.22}, "ground_state": {"method": "r²SCAN", "program": "dft", "energy_above_hull_meV_per_atom": 6, "magnetic_order": "none"}, "notes_on_the_results": {"notes": ["The cheapest pair is Cu–Hg (3.91 Å), whose exchange takes 0.22 eV.", "The mean distance to the atoms that were nearest to each site goes from 2.31 to 2.56 Å with Hg on Cu's site (4 S) and from 2.57 to 2.33 Å with Cu on Hg's site (4 S).", "A learned potential (PET-OMat) gave DFT its first guesses, and found no other low minimum by pushing the atoms around this pair, leaving aside any in which it goes back. Also relaxed: Hg–Sn (3.95 Å), 0.87 eV higher. A further pair was relaxed only with that potential, which puts Cu–Sn (3.91 Å) higher, though it can misrank them."]}, "run_times": {"this_property": ["The learned potential PET-OMat, relaxations of a supercell with an antisite pair (48 atoms, 3 defect positions): 32 s on 16 vCPUs (AMD EPYC).", "r²SCAN relaxation in a fixed cell, 3 runs (48 atoms, 3×3×3 k-mesh): from 66 s (4 steps) to 76 s (5 steps) on 16 vCPUs (AMD EPYC), summing to 3.5 min.", "r²SCAN single point, 6 runs: from 28 s (8 atoms, 1,050 k-points) to 3.8 min (48 atoms, 175 k-points) on 16 vCPUs (AMD EPYC), summing to 11 min.", "r²SCAN single point (8 atoms, 162 k-points): 21 s on 4 vCPUs (AMD EPYC).", "Together these used 4.0 vCPU-hours.", "Its runs, timed or not, include those on the perfect crystal."]}}